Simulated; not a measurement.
{"formula": "ZnGa3ON3", "space_group": "P1", "property": "Seebeck coefficient against doping and temperature", "of": {"carriers": "electrons"}, "method": {"name": "Boltzmann equation at a constant relaxation time, on HSE06's bands with spin–orbit coupling, as our own script fitted them to its levels and r²SCAN's", "program": "The DFT code and BoltzTraP2 26.3.1", "known_error": "In our only tests with gaps over 1 eV in r²SCAN, on three oxides and TiCoSb, whose gaps reach 2.2 eV, it fell short of all 14 measured coefficients, typically by a third. Our checks add no k-points between the lines that a note describes, so a value can occasionally be off by several times what they show, above all where many bands cross near an edge, as in a supercell."}, "notes": ["Each mass is that of one parabolic band with as many electrons and the same conductivity or Seebeck coefficient.", "The values without an axis are for grains of all orientations side by side. In so low a symmetry the axes are the conductivity's principal ones, which are found anew at each doping and temperature.", "While one sign of carrier conducts, the coefficient depends on how the relaxation time changes with energy, and not on its length. The second set of values has scattering in proportion to the density of states, which in doped crystals missed measurements by more, nearly always falling short, and sometimes had the wrong sign.", "The highest power factor is sought among the dopings of 10¹⁷ to 10²¹ per cm³ that give the coefficient the carriers' own sign, and leave the Fermi level within 0.5 eV of the gap.", "Doping only moves the Fermi level in the static crystal's bands, which is crude at 10²¹ per cm³. Phonon drag and polarons are left out, and whether the crystal can be so doped or so heated isn't calculated.", "The remaining notes are on the crystal's structure and ground state.", "The gap of an oxide of Zn, Cd, In or tetravalent Sn in r²SCAN is often half the real one."], "caution": "Some of these results are doubtful; see the notes after them.", "structure": {"cell": {"a": 6.395, "b": 6.395, "c": 10.393, "alpha": 90.03, "beta": 90.05, "gamma": 119.99}, "sites": [["Zn", "1a", 0, 0, 0], ["Zn", "1a", 0.1609, 0.8238, 0.2469], ["Zn", "1a", 0.4902, 0.496, 0.4992], ["Zn", "1a", 0.6615, 0.8387, 0.7503], ["Ga", "1a", 0.1494, 0.3239, 0.7559], ["Ga", "1a", 0.1569, 0.3376, 0.2557], ["Ga", "1a", 0.1579, 0.8303, 0.7543], ["Ga", "1a", 0.4832, 0.9973, 0.0055], ["Ga", "1a", 0.4829, 0.487, 0.0044], ["Ga", "1a", 0.5011, 0.0031, 0.5057], ["Ga", "1a", 0.6481, 0.828, 0.2561], ["Ga", "1a", 0.6577, 0.3231, 0.7541], ["Ga", "1a", 0.6584, 0.3285, 0.2543], ["Ga", "1a", 0.983, 0.4841, 0.5039], ["Ga", "1a", 0.985, 0.0023, 0.5061], ["Ga", "1a", 0.9913, 0.4963, 0.0042], ["O", "1a", 0.1554, 0.8286, 0.4501], ["O", "1a", 0.4846, 0.4846, 0.7016], ["O", "1a", 0.6442, 0.8216, 0.9498], ["O", "1a", 0.9831, 1.0011, 0.1995], ["N", "1a", 0.1498, 0.326, 0.4403], ["N", "1a", 0.1599, 0.338, 0.9402], ["N", "1a", 0.16, 0.8228, 0.9407], ["N", "1a", 0.4841, 0.9993, 0.69], ["N", "1a", 0.4898, 0.4957, 0.1915], ["N", "1a", 0.4992, 0.0016, 0.1899], ["N", "1a", 0.6564, 0.3294, 0.9406], ["N", "1a", 0.6594, 0.3262, 0.4404], ["N", "1a", 0.6602, 0.8367, 0.441], ["N", "1a", 0.9837, 0.4865, 0.19], ["N", "1a", 0.9896, 0.4962, 0.6905], ["N", "1a", 0.9998, 0.9996, 0.6908]], "relaxed_in": "r²SCAN", "starting_structure": "a calculated one from the Open Quantum Materials Database"}, "values": {"net_doping_per_cm3": [1e+18, 1e+19, 1e+20, 1e+21], "seebeck_coefficient_microvolt_per_K": {"300 K": [-295, -122, -32, null], "600 K": [-385, -197, -63, null], "900 K": [-440, -247, -92, null]}, "seebeck_coefficient_with_scattering_by_density_of_states_microvolt_per_K": {"300 K": [-250, -86, -15, null], "600 K": [-335, -151, -32, null], "900 K": [-386, -196, -51, null]}, "seebeck_coefficient_by_axis_microvolt_per_K": {"best conducting": {"300 K": [-295, -122, -32, null], "600 K": [-385, -197, -63, null], "900 K": [-440, -247, -92, null]}, "second": {"300 K": [-295, -122, -32, null], "600 K": [-385, -197, -63, null], "900 K": [-440, -247, -92, null]}, "third": {"300 K": [-295, -122, -32, null], "600 K": [-385, -197, -63, null], "900 K": [-440, -247, -92, null]}}, "conductivity_over_relaxation_time_1e18_per_ohm_m_s": {"300 K": [0.13, 1.3, 11, null], "600 K": [0.12, 1.2, 10, null], "900 K": [0.12, 1.2, 10, null]}, "conductivity_over_relaxation_time_by_axis_1e18_per_ohm_m_s": {"best conducting": {"300 K": [0.13, 1.3, 11, null], "600 K": [0.13, 1.2, 11, null], "900 K": [0.12, 1.2, 11, null]}, "second": {"300 K": [0.13, 1.2, 11, null], "600 K": [0.12, 1.2, 10, null], "900 K": [0.12, 1.1, 10, null]}, "third": {"300 K": [0.13, 1.2, 10, null], "600 K": [0.12, 1.2, 10, null], "900 K": [0.12, 1.1, 10, null]}}, "fermi_level_above_the_conduction_band_bottom_eV": {"300 K": [-0.02, 0.07, 0.33, null], "600 K": [-0.1, 0.04, 0.32, null], "900 K": [-0.2, -0.01, 0.31, null]}, "conductivity_mass_in_electron_masses": {"300 K": [0.22, 0.22, 0.26, null], "600 K": [0.23, 0.23, 0.27, null], "900 K": [0.24, 0.24, 0.27, null]}, "seebeck_mass_in_electron_masses": {"300 K": [0.21, 0.21, 0.23, null], "600 K": [0.22, 0.22, 0.23, null], "900 K": [0.22, 0.22, 0.23, null]}, "highest_power_factor_over_relaxation_time_1e10_W_per_m_K2_s": {"300 K": 1.9, "600 K": 5.2, "900 K": 9.3}, "doping_at_that_power_factor_per_cm3": {"300 K": 9e+18, "600 K": 3e+19, "900 K": 5e+19}, "seebeck_coefficient_at_that_power_factor_microvolt_per_K": {"300 K": -132, "600 K": -132, "900 K": -135}, "gap_of_these_bands_eV": 2.61}, "ground_state": {"method": "r²SCAN", "program": "dft", "energy_above_hull_meV_per_atom": 32, "magnetic_order": "none"}, "notes_on_the_results": {"notes": ["The bands are r²SCAN's, corrected by a fit to HSE06's own levels at 37 k-points. Near the edges the fit misses a point that is left out of it by about 3 meV, on average.", "The bands have a gap of 2.61 eV, against a gap of 1.68 eV in r²SCAN with spin–orbit coupling.", "Within 0.3 eV of their bottom, the conduction bands have minima at Γ (one valley).", "The sums count the calculated bands' states within 1.2 eV of the band edges, with BoltzTraP2's limit on the Fermi function's argument (fd._FD_XMAX) set to 60. For the second set, our script finds the mean squared velocity at each energy in bins of 0.005 meV, on up to eight randomly shifted k-meshes.", "BoltzTraP2 interpolated the bands from 832 k-points that symmetry leaves distinct, and misses further points near the edges by about 1 meV. The crystal's lattice planes lie up to 10.4 Å apart, so each k-point near a band edge was put on a line of 12 across the zone, at right angles to those planes. As a check, the sums were repeated with lines of half as many, and with a Fourier series that is smoother from one line to the next, each time with other random shifts. That changes the given tables of Seebeck coefficients and conductivities by 5% or less, with a coefficient's size taken as at least 86 μV/K and at most 500.", "A null Seebeck coefficient at one doping is where the Fermi level would lie over 0.5 eV beyond the gap, which wasn't calculated."]}, "run_times": {"this_property": ["r²SCAN+SOC single point with band energies, 10 runs (32 atoms, 32 k-points): from 64 s (bands at 52 k-points) to 3.1 min (bands at 53 k-points) on 16 vCPUs, summing to 23 min.", "Gaussian-process model of a hybrid's correction to the bands, 3 runs: 4 s each on 4 vCPUs (AMD EPYC), summing to 12 s.", "HSE06+SOC single point with band energies, 5 runs (32 atoms, 12 k-points, bands at 6 k-points, light settings): 2.7 to 7.8 min each on 32 vCPUs, summing to 30 min.", "r²SCAN+SOC single point with band energies, 8 runs (32 atoms, 32 k-points): from 3.4 min to 5.0 min (both of those: bands at 54 k-points) on 16 vCPUs (Intel Xeon), summing to 35 min.", "BoltzTraP2, band interpolation and Boltzmann transport, 3 runs (32 atoms, 22 bands): from 25 s to 38 s (both of those: 832 irreducible k-points) on 4 vCPUs, summing to 93 s.", "BoltzTraP2, band interpolation and search for valleys (32 atoms, 22 bands, 407 irreducible k-points): 6 s on 4 vCPUs (Intel Xeon).", "Together these used 31 vCPU-hours."]}}